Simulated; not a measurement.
{"formula": "SrMgAg2Sn2", "space_group": "P-3m1", "property": "Bader charges", "method": {"name": "r²SCAN, with Bader's analysis of the density", "program": "our DFT code", "known_error": "In our tests on over 100 crystals, our DFT code's and VASP's mean charges of an element differed by 0.01 e in the median, and by about 0.3 e at most, in perchlorates, where our DFT code's match a calculation with all the electrons."}, "notes": ["A Bader charge is not an oxidation state: in a salt it's usually smaller, and in an alloy it also counts how the atoms share the space.", "Our own script averages the atoms' charges, and gives any maximum of the density on a bond between two like atoms of a non-metal or metalloid to those atoms.", "Electrons between the atoms, as in an electride, count as an atom's unless the density has a maximum there.", "The values leave out spin–orbit coupling."], "structure": {"cell": {"a": 4.694, "c": 7.755}, "sites": [["Sr", "1a", 0, 0, 0], ["Mg", "1b", 0, 0, 0.5], ["Ag", "2d", "1/3", "2/3", 0.3434], ["Sn", "2d", "1/3", "2/3", 0.7317]], "relaxed_in": "r²SCAN", "starting_structure": "a calculated one from the Alexandria database"}, "values": {"mean_charges_e": {"Sr": 1.38, "Mg": 1.58, "Ag": -0.81, "Sn": -0.67}, "mean_basin_volumes_Å3": {"Sr": 21.1, "Mg": 6.8, "Ag": 26.4, "Sn": 33.7}}, "ground_state": {"method": "r²SCAN", "program": "our DFT code", "energy_above_hull_meV_per_atom": 44, "magnetic_order": "none"}, "run_times": {"this_property": ["Our DFT code, r²SCAN single point with Bader charges (6 atoms, 756 k-points): 17 s on 4 vCPUs (AMD EPYC)."]}}